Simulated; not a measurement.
{"formula": "Ba5Mg3", "space_group": "P4/mmm", "property": "relaxed structure and formation energy", "method": {"name": "r²SCAN", "program": "dft", "known_error": "On alloys and other crystals with few anions or none in our tests, it missed measured formation enthalpies by 0.05 eV per atom and volumes by 1.5% on average. Its competing phases and elements may have used one too. Put on one zero, their energies agreed within 0.13 meV per atom in nine of ten, but about one magnetic run in fifty ended in another state."}, "notes": ["A learned potential took the relaxation's first steps, and DFT finished it. No distortion of lower symmetry was looked for, except any that an order of spins or orbitals brings, so the crystal may be unstable against one.", "The hull is built from a list of measured and predicted phases of these elements, in the same method. Most of those were relaxed by a learned potential and then loosely by DFT, which in a few left the potential's cell as it was.", "The states at the Fermi level are averaged over about 0.1 eV.", "A label such as Ba1 counts that element's sites, in the structure's order.", "The formation energy is relative to bcc Ba and hcp Mg.", "Our list of phases has no other structure of this formula, so none was compared."], "caution": "Some of these results are doubtful; see the notes after them.", "structure": {"cell": {"a": 4.388, "c": 20.253}, "sites": [["Ba", "1a", 0, 0, 0], ["Ba", "2g", 0, 0, 0.2146], ["Ba", "2h", 0.5, 0.5, 0.3943], ["Mg", "1b", 0, 0, 0.5], ["Mg", "2h", 0.5, 0.5, 0.1079]], "relaxed_in": "r²SCAN", "before_relaxation": {"source": "a calculated one from the Alexandria database", "space_group": "P4/mmm", "cell": {"a": 4.381, "c": 19.869}, "sites": [["Ba", "1a", 0, 0, 0], ["Ba", "2g", 0, 0, 0.2183], ["Ba", "2h", 0.5, 0.5, 0.3926], ["Mg", "1b", 0, 0, 0.5], ["Mg", "2h", 0.5, 0.5, 0.1106]]}}, "values": {"formation_energy_eV_per_atom": -0.047, "energy_above_hull_meV_per_atom": 8, "cohesive_energy_eV_per_atom": 1.96, "band_gap_eV": 0.0, "states_at_fermi_level_per_eV_per_atom": 0.89, "unenhanced_sommerfeld_coefficient_mJ_per_K2_per_mol_of_atoms": 2.09, "density_g_per_cm3": 3.23, "volume_Å3_per_atom": 48.75, "magnetic_order": "ferromagnetic", "kind_of_order_is_decided_in_this_method": false, "net_moment_μB_per_formula_unit": 0.29, "dimensions_of_bonding": 3, "is_polar": false, "nearest_neighbours_Å": {"Ba–Mg": 3.77}, "neighbours": {"Ba1": "8 Mg at 3.79 Å and 6 Ba (2 at 4.35 and 4 at 4.39 Å)", "Ba2": "4 Mg at 3.78 Å and 9 Ba (1 at 4.35, 4 at 4.39 and 4 at 4.78 Å)", "Ba3": "4 Mg at 3.77 Å and 9 Ba (1 at 4.28, 4 at 4.39 and 4 at 4.78 Å)", "Mg1": "8 Ba at 3.77 Å [cube]", "Mg2": "8 Ba (4 at 3.78 and 4 at 3.79 Å) [cube]"}, "lowest_mixture_of_other_formulas": [{"formula": "BaMg2", "space_group": "P6_3/mmc", "share_of_atoms": 0.562, "formation_energy_eV_per_atom": -0.097, "structure_is_from": "the Materials Project"}, {"formula": "Ba", "share_of_atoms": 0.438}], "energy_above_that_mixture_meV_per_atom": 8}, "notes_on_the_results": {"notes": ["The relaxed crystal is itself among the listed phases, one from Alexandria.", "The magnetic order is undecided, since a rougher run with opposed spins, which are slight within the atomic spheres, ended near or below parallel spins and wasn't followed up. DFT often gives a metal weak moments that the real one lacks, so this one's may not be real."]}, "run_times": {"relaxation_and_ground_state": ["The learned potential PET-MAD, first guess at the structure, which DFT may not use (8 atoms): 11 s on 4 vCPUs (AMD EPYC).", "r²SCAN single point, 7 runs (8 atoms): from 10 s (98 k-points, light settings) to 55 s (98 k-points, spin-polarised, light settings) on 4 vCPUs (AMD EPYC), summing to 3.8 min.", "r²SCAN single point, 4 runs (16 atoms, spin-polarised, light settings): from 12 s (49 k-points) to 48 s (50 k-points) on 16 vCPUs (AMD EPYC), summing to 92 s.", "r²SCAN relaxation, 3 runs (8 atoms): from 18 s (256 k-points, 5 steps) to 43 s (256 k-points, spin-polarised, 4 steps) on 16 vCPUs (AMD EPYC), summing to 84 s.", "r²SCAN single point with band energies (8 atoms, 256 k-points, bands at 70 k-points, spin-polarised): 48 s on 16 vCPUs (AMD EPYC).", "Together these used 76 vCPU-minutes."]}}